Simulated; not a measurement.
{"formula": "Na5CrCl8", "space_group": "Cmmm", "property": "relaxed structure and formation energy", "method": {"name": "r²SCAN+U+rVV10 (U = 1 eV on Cr)", "program": "dft", "known_error": "On oxides and halides with a U in our tests, it missed measured formation enthalpies by 0.03 eV per atom and volumes by 2% on average. Its competing phases and elements may have used any of our builds. Put on one zero, their energies agreed within 0.13 meV per atom in nine of ten, but about one magnetic run in fifty ended in another state."}, "notes": ["A learned potential took the relaxation's first steps, and DFT finished it. No distortion of lower symmetry was looked for, except any that an order of spins or orbitals brings, so the crystal may be unstable against one.", "The hull is built from a list of measured and predicted phases of these elements, in the same method. Most of those were relaxed by a learned potential and then loosely by DFT, which in a few left the potential's cell as it was.", "The energies of the metals with a U, and of O₂, F₂ and Cl₂, each have a shift that is fitted to measured formation enthalpies.", "A label such as Na1 counts that element's sites, in the structure's order.", "The formation energy is relative to bcc Na, Cr's fitted energy and Cl₂'s fitted energy.", "Our list of phases has no other structure of this formula, so none was compared.", "In our tests on five chlorides and bromides, the gap in r²SCAN with a U was up to 1.5 eV too narrow.", "r²SCAN+U+rVV10 can choose the wrong magnetic order, or give one to a crystal that really has none."], "caution": "Some of these results are doubtful; see the notes after them.", "values": {"formation_energy_eV_per_atom": -1.89, "energy_above_hull_meV_per_atom": 12, "band_gap_eV": 3.05, "gap_is_direct": false, "least_direct_gap_eV": 3.12, "density_g_per_cm3": 2.26, "volume_Å3_per_atom": 23.65, "magnetic_order": "ferromagnetic", "kind_of_order_is_decided_in_this_method": false, "net_moment_μB_per_formula_unit": 3.0, "dimensions_of_bonding": 3, "is_polar": false, "nearest_neighbours_Å": {"Cr–Cl": 2.37, "Na–Cl": 2.71}, "neighbours": {"Na1": "6 Cl (2 at 2.73 and 4 at 2.81 Å) [NaCl₆ octahedron, angles 74 to 106°]", "Na2": "6 Cl (2 at 2.71, 2 at 2.76 and 2 at 2.82 Å) [NaCl₆ octahedron, angles 74 to 99°]", "Cr": "6 Cl (4 at 2.37 and 2 at 2.39 Å) [CrCl₆ octahedron]", "Cl1": "5 Na (4 at 2.71 and 1 at 2.73 Å)", "Cl2": "1 Cr at 2.39 Å and 4 Na at 2.82 Å", "Cl3": "1 Cr at 2.37 Å and 3 Na (2 at 2.76 and 1 at 2.81 Å)"}, "shortest_distances_of_other_pairs_Å": {"Na–Na": 3.79, "Na–Cr": 3.91}, "lowest_mixture_of_other_formulas": [{"formula": "NaCl", "space_group": "Fm-3m", "share_of_atoms": 0.714, "formation_energy_eV_per_atom": -2.091, "structure_is_from": "the Materials Project"}, {"formula": "CrCl3", "space_group": "R-3", "share_of_atoms": 0.286, "formation_energy_eV_per_atom": -1.428, "structure_is_from": "the Materials Project"}], "energy_above_that_mixture_meV_per_atom": 12}, "structure": {"cell": {"a": 7.763, "b": 10.914, "c": 7.816}, "sites": [["Na", "2a", 0, 0, 0], ["Na", "8m", 0.25, 0.25, 0.2427], ["Cr", "2d", 0, 0, 0.5], ["Cl", "4i", 0, 0.2505, 0], ["Cl", "4j", 0, 0.2187, 0.5], ["Cl", "8o", 0.2173, 0, 0.287]], "relaxed_in": "r²SCAN+U+rVV10 (U = 1 eV on Cr)", "before_relaxation": {"source": "a calculated one, made by putting other elements into a structure from the Materials Project or the Crystallography Open Database and relaxing it with the learned potential PET-OMat", "space_group": "Cmmm", "cell": {"a": 7.966, "b": 11.197, "c": 7.998}, "sites": [["Na", "2a", 0, 0, 0], ["Na", "8m", 0.25, 0.25, 0.2422], ["Cr", "2d", 0, 0, 0.5], ["Cl", "4i", 0, 0.2479, 0], ["Cl", "4j", 0, 0.2135, 0.5], ["Cl", "8o", 0.2117, 0, 0.2907]]}}, "notes_on_the_results": {"notes": ["The lowest orders that were compared lie within 1 meV per magnetic atom of each other, so in this method the crystal would order only below about 10 K, if at all, unless other pairs of spins couple more strongly.", "Through its 6 Cl, Na1 shares edges with 8 Na and 2 Cr. Through its 6 Cl, Na2 shares edges with 6 Na and 2 Cr, and corners with 6 Na (Na–Cl–Na 162 to 180°). Through its 6 Cl, Cr shares edges with 10 Na.", "The relaxed crystal is itself among the listed phases, one built by analogy with a form of Li₅CrCl₈.", "The magnetic order is undecided, since the lowest states are too close to rank with confidence.", "Occupations of the d shells' natural orbitals, out of 1 for each spin, with U = 1 eV on Cr: Cr, majority 0.99 × 2, 0.98, 0.38, 0.36 and minority 0.26, 0.25, 0.08, 0.07 × 2.", "The band gap is indirect, from the zone-boundary point k = (0.5, 0.5, 0) to the zone-boundary point k = (0, 1, 0). Both edges of the gap belong to the majority spin. The least direct gap within one spin lies at the zone-boundary point k = (0.5, 0.5, 0). Here k is in the reciprocal axes of the conventional cell."]}, "run_times": {"relaxation_and_ground_state": ["r²SCAN+U+rVV10 single point, 2 runs (14 atoms, spin-polarised): 19 s (32 k-points, light settings) and 23 s (36 k-points) on 4 vCPUs (Intel Xeon).", "r²SCAN+U+rVV10 single point, 7 runs (spin-polarised): from 5 s (28 atoms, 16 k-points, light settings) to 12 s (28 atoms, 64 k-points) on 16 vCPUs, summing to 59 s.", "r²SCAN+U+rVV10 relaxation (14 atoms, 36 k-points, spin-polarised, 5 steps): 13 s on 16 vCPUs (Intel Xeon).", "r²SCAN+U+rVV10 single point (14 atoms, 32 k-points, light settings): 42 s on 4 vCPUs (Intel Xeon).", "r²SCAN+U+rVV10 single point with band energies, 2 runs (14 atoms, 128 k-points, spin-polarised): 9 s (bands at 29 k-points) and 21 s (bands at 55 k-points) on 16 vCPUs.", "Together these used 33 vCPU-minutes."]}}